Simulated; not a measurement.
{"formula": "Sr8Al7", "space_group": "P2_13", "property": "surface energy and work function", "of": {"face": "(1 1 1)", "terminations": ["3 Al, with 3 Sr at 0.78 Å beneath it as cut", "3 Al, with 3 Al at 0.92 Å and 3 Sr at 1.06 Å beneath it as cut"]}, "method": {"name": "r²SCAN on a slab", "program": "dft", "known_error": "In our r²SCAN tests on four faces of Fe and Ni, work functions were 0.25 to 1.0 eV too low, and Fe's mean surface energy matched measurement; other magnets' are untested."}, "notes": ["The slab was started in the crystal's magnetic order, and no other was tried at the face.", "The surface stress is rough: in our test on one face of a metal, it went from 0.8 to 1.9 N/m with the mesh and the thickness.", "The cut breaks 13.8 Sr–Al (3.34 to 3.61 Å), 8.5 Sr–Sr (4.08 to 4.27 Å) and 1.1 Al–Al (2.73 Å) bonds per nm², for the two new faces together.", "The slab's two sides differ, so its energy and stress are their means, and any pair of numbers is in the order of the terminations.", "The slab is bare and stoichiometric. A learned potential (PET-OMat) chose its cut and starting positions, from which r²SCAN relaxed it, with its middle held. A reconstruction may have been missed, and no other thickness was tried."], "caution": "The crystal's structure or ground state is in some doubt; see the notes after the results.", "values": {"mean_surface_energy_J_per_m2": 0.66, "work_function_eV": [3.3, 3.34], "mean_tensile_surface_stress_averaged_over_directions_N_per_m": 0.1, "outer_atoms_move_out_from_slab_middle_A": [{"Al": -0.49}, {"Al": -0.22}]}, "structure": {"cell": {"a": 12.759}, "sites": [["Sr", "4a", 0.065, 0.065, 0.065], ["Sr", "4a", 0.4366, 0.4366, 0.4366], ["Sr", "12b", 0.0467, 0.7719, 0.6877], ["Sr", "12b", 0.051, 0.7554, 0.1919], ["Al", "4a", 0.8193, 0.8193, 0.8193], ["Al", "12b", 0.0004, 0.3314, 0.0629], ["Al", "12b", 0.0052, 0.3263, 0.5583]], "relaxed_in": "r²SCAN", "starting_structure": "a calculated one from the Materials Project", "slab": {"atoms": 120, "thickness_A": 14.7, "surface_cell": {"a": 18.04, "b": 18.04, "gamma": 60.0}}}, "ground_state": {"method": "r²SCAN", "program": "dft", "energy_above_hull_meV_per_atom": 0, "magnetic_order": "ferromagnetic", "kind_of_order_is_decided_in_this_method": false}, "notes_on_the_results": {"notes": ["Another cut of this face gives 0.65 J/m², as the mean of its two sides.", "The remaining notes are on the crystal's structure and ground state.", "The magnetic order is undecided, since a rougher run with opposed spins, which are slight within the atomic spheres, ended near or below parallel spins and wasn't followed up. DFT often gives a metal weak moments that the real one lacks, so this one's may not be real."]}, "run_times": {"this_property": ["The learned potential PET-OMat, first guess at the structure, which DFT may not use (60 atoms): 13 s on 4 vCPUs (AMD EPYC).", "The learned potential PET-OMat, screening and relaxations of candidate slabs, 6 runs: from 9 s (at most 96 atoms) to 4.7 min (at most 200 atoms, 6 faces) on 16 vCPUs, summing to 10 min.", "r²SCAN relaxation in a fixed cell, 3 runs (spin-polarised, cell with vacuum): from 4.2 min (120 atoms, 4 k-points, 4 steps) to 9.2 min (60 atoms, 9 k-points, 5 steps) on 16 vCPUs, summing to 19 min.", "r²SCAN relaxation in a fixed cell, 2 runs (120 atoms, 6 k-points, spin-polarised, cell with vacuum): 3.9 min (5 steps) and 9.8 min (6 steps) on 32 vCPUs.", "r²SCAN single point, 7 runs (spin-polarised): from 2.9 min (60 atoms, 25 k-points, cell with vacuum) to 31 min (120 atoms, 15 k-points, cell with vacuum) on 16 vCPUs, summing to 67 min.", "r²SCAN single point (120 atoms, 15 k-points, spin-polarised, cell with vacuum): 8.7 min on 32 vCPUs (Intel Xeon).", "Together these used 38 vCPU-hours.", "These runs were for 5 cuts of its faces together."]}}